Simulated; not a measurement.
{"formula": "ZnSe", "space_group": "F-43m", "property": "a dopant's or impurity's charge states, levels and formation energy", "of": {"defect": "interstitial Ni"}, "series": ["Guests between the atoms in ZnSe (F-43m)", "Ni between the atoms in different crystals"], "results": {"r²SCAN": {"method": {"name": "r²SCAN supercell at one k-point, searched from several starting structures in PBEsol, corrected for its size, and set against HSE06's band edges, with the energies of the states that are stable or nearly so from a larger supercell of 128 atoms", "program": "VASP 6.6.1 for the supercells and the alignment of the band edges, and our DFT code for the host's permittivities, gap in HSE06 and competing phases, with our own scripts for the search, the relaxations and the size correction", "known_error": "As it's run here, against 10 measured levels of interstitials (all in Si or Ge), this method was 0.08 eV off on average, or 7% of the gap (18% at worst), where guessing mid-gap is 27% off. Any that it didn't find in the gap (2) count as at its edge. That passed our mark. The tests of the method as it's run here weren't blind: the calculation, and our rules for which values count, were refined after results on those cases had been seen, though nothing was fitted to them. Formation energies were checked only for 8 interstitial 3d metals in Si, and were 0.43 eV (16%) from measured ones on average, and mostly too low.", "formation_energies": "They are VASP's, all lowered by 0.03 eV, which is our DFT code's difference from it on single points at a charge of +1, each with its own elements. That is because VASP's PAW files here are lighter."}, "values": {"host_band_gap_in_HSE06_eV": 2.42, "stable_charges": [2, 1, 0], "further_charges_may_be_stable": true, "transition_levels": [{"charges": "+2/+1", "above_valence_band_eV": 0.39, "below_conduction_band_eV": 2.03}, {"charges": "+1/0", "above_valence_band_eV": 1.36, "below_conduction_band_eV": 1.06}], "formation_energy_with_fermi_level_at_valence_band_top_eV": {"+3": 1.24, "+2": 0.34, "+1": 0.72, "0": 2.08}, "formation_energy_with_fermi_level_in_mid_gap_eV": 1.94, "growth_for_these_energies": {"favours_the_defect": "most", "chemical_potentials_from_elements_at_0_K_eV": {"Ni": 0.0}, "in_equilibrium_with": ["elemental Ni"]}, "unpaired_electrons": {"+2": 2, "+1": 1, "0": 0}, "capture_of_a_carrier": {"charge_before": 0, "captures": "hole", "zero_phonon_line_eV": 1.36, "relaxation_energy_eV": 0.3, "mean_phonon_energy_meV": 23, "huang_rhys_factor": 12.8, "classical_barrier_to_nonradiative_capture_eV": 0.95, "emission_peak_if_radiative_eV": 1.06, "emission_width_at_300_K_eV": 0.3}}, "bader_charges": {"method": "Bader's partition of r²SCAN's density in our DFT code, on VASP's structures and spins, in units of e. They are usually much smaller than formal charges.", "by_the_cell's_charge": {"+2": {"guest": 0.65, "nearest_neighbours": [{"element": "Zn", "count": 3, "mean_charge": 0.84, "in_the_perfect_crystal": 0.84}, {"element": "Se", "count": 4, "mean_charge": -0.81, "in_the_perfect_crystal": -0.84}]}, "+1": {"guest": 0.34, "nearest_neighbours": [{"element": "Zn", "count": 3, "mean_charge": 0.82, "in_the_perfect_crystal": 0.84}, {"element": "Se", "count": 3, "mean_charge": -0.81, "in_the_perfect_crystal": -0.84}]}, "0": {"guest": 0.06, "nearest_neighbours": [{"element": "Zn", "count": 3, "mean_charge": 0.79, "in_the_perfect_crystal": 0.84}, {"element": "Se", "count": 3, "mean_charge": -0.83, "in_the_perfect_crystal": -0.84}]}}}, "second_code": {"method": "Our DFT code repeated the stable states in r²SCAN as single points on VASP's structures and spins, with its own PAW files and its own energies of the elements. It then searched each for a lower electronic state, with the spin free and the atoms held. The structures, the band edges, any change in a larger supercell and any hydrogen-like estimate are taken from the first calculation, so those aren't checked.", "levels_above_valence_band": {"(+2/+1)": {"VASP_eV": 0.39, "dft_eV": 0.4, "difference_as_percent_of_the_gap": 0.7}, "(+1/0)": {"VASP_eV": 1.36, "dft_eV": 1.4, "difference_as_percent_of_the_gap": 1.7}}, "formation_energy_from_the_elements_in_mid_gap": {"VASP_eV": 1.96, "dft_eV": 1.94, "difference_as_percent": -1.3}, "search_by_charge": {"+2": "It found no state more than 0.05 eV lower.", "+1": "It found no state more than 0.05 eV lower.", "0": "It found no state more than 0.05 eV lower."}}, "g0w0": {"method": "Our DFT code ran G₀W₀ from r²SCAN, without spin–orbit coupling, on the host's own cell, with a k-mesh of 4×4×4, and on the defect's closed shells, with the supercell's 54 sites and one k-point. A closed shell's quasiparticle gives the level with the atoms held, and our own code corrects that for the cell's size, taking its charge as a point. VASP's energy of the relaxation that follows is added where an electron leaves, and subtracted where one arrives. A level that takes several electrons at once is the mean of its steps. These levels weren't converged in the cell's size or checked against measurements, and a d or f level can depend strongly on the functional from which G₀W₀ starts.", "host's_gap_eV": 2.77, "levels": {"(+1/0)": {"r²SCAN's_level_as_percent_of_HSE06's_gap": 56, "G₀W₀'s_level_above_its_valence_band_eV": 1.86, "as_percent_of_its_gap": 67, "steps": [{"from_charge": 0, "to_charge": 1, "G₀W₀'s_level_with_the_atoms_held_eV": 1.57, "r²SCAN's_relaxation_energy_eV": 0.3}]}}}}, "HSE06": {"method": {"name": "HSE06 supercell at one k-point, with the atoms relaxed from where r²SCAN left them after a search in PBEsol, and also from where the other hybrid did, and corrected for its size, with r²SCAN's changes of energy in a larger supercell of 128 atoms", "program": "Our DFT code, after the semilocal runs in VASP 6.6.1, with our own scripts for the search, the relaxations and the size correction", "known_error": "As it's run here, against 9 measured levels of interstitials (all in Si or Ge), this method was 0.13 eV off on average, or 12% of the gap (28% at worst), where guessing mid-gap is 26% off. Any that it didn't find in the gap (2) count as at its edge. That missed our pass mark, since it lacked over a fifth of the levels. It gave no value for 1 more. The tests of the method as it's run here weren't blind: the calculation, and our rules for which values count, were refined after results on those cases had been seen, though nothing was fitted to them."}, "values": {"host_band_gap_eV": 2.42, "stable_charges": [2, 1, 0], "further_charges_may_be_stable": true, "transition_levels": [{"charges": "+2/+1", "above_valence_band_eV": 0.26, "below_conduction_band_eV": 2.16}, {"charges": "+1/0", "above_valence_band_eV": 1.88, "below_conduction_band_eV": 0.54}], "capture_of_a_carrier": {"charge_before": 0, "captures": "hole", "zero_phonon_line_eV": 1.88, "relaxation_energy_eV": 0.37, "mean_phonon_energy_meV": 23, "huang_rhys_factor": 16.3, "classical_barrier_to_nonradiative_capture_eV": 1.55, "emission_peak_if_radiative_eV": 1.51, "emission_width_at_300_K_eV": 0.34}}}, "DD-RSH-CAM": {"method": {"name": "DD-RSH-CAM supercell at one k-point, with the atoms relaxed from where r²SCAN left them after a search in PBEsol, and corrected for its size, with r²SCAN's changes of energy in a larger supercell of 128 atoms", "program": "Our DFT code, after the semilocal runs in VASP 6.6.1, with our own scripts for the search, the relaxations and the size correction", "known_error": "As it's run here, against 9 measured levels of interstitials (all in Si or Ge), this method was 0.23 eV off on average, or 20% of the gap (54% at worst), and mostly too high, where guessing mid-gap is 26% off. Any that it didn't find in the gap (2) count as at its edge. That missed our pass mark, since it lacked over a fifth of the levels. It gave no value for 1 more. The tests of the method as it's run here weren't blind: the calculation, and our rules for which values count, were refined after results on those cases had been seen, though nothing was fitted to them."}, "values": {"stable_charges": null, "transition_levels": null}}}, "agreement": "The functionals r²SCAN and HSE06 agree that this defect can turn positive (a donor level), and that it is stable at a charge of +2, +1 and 0. A level counts here however deep it is, and needn't dope the crystal. Further charges may be stable in each. The defect has no settled list of charges in DD-RSH-CAM. Of the levels that can be compared, (+1/0) differs most: r²SCAN and HSE06 put it 56% and 78% of the way up their gaps, and differ by 22% of the gap. Levels that aren't settled in DD-RSH-CAM are left out of this comparison, and may differ more. These results aren't independent: the hybrids start from r²SCAN's structures and spins, or from each other's, and try no other charge, and r²SCAN takes HSE06's band edges.", "formation_energy_from_the_elements_in_mid_gap": {"about": "The guest comes from its element at 0 K, and any atom that it replaces returns to its own, so no compound limits their chemical potentials. The Fermi level is in the middle of HSE06's gap, and each method has its own lowest charge there. The elements have r²SCAN's structures and magnetic orders in each method, but for weak moments and moves worth under 0.05 eV, and any change that r²SCAN found in a larger supercell is added in each. Unless it's noted otherwise, the r²SCAN and rev-vdW-DF2 values are VASP's, shifted by our DFT code's difference from it on single points in r²SCAN. The HSE06 value comes from the same code and supercells as its levels, with no dispersion forces. The rev-vdW-DF2 value comes from single points in VASP on r²SCAN's structures and spins, at each charge within 0.5 eV of the lowest in r²SCAN. HSE06's and rev-vdW-DF2's formation energies haven't been checked against measurements. The charge in mid-gap is +1 in r²SCAN, +1 in HSE06, 0 in rev-vdW-DF2. HSE06's value rests on elemental Ni, and a hybrid is poorly suited to a magnetic metal.", "r²SCAN": {"program": "VASP, shifted towards our DFT code", "charge": 1, "energy_eV": 1.94}, "HSE06": {"program": "our DFT code", "charge": 1, "energy_eV": 1.19, "by_charge_with_fermi_level_at_valence_band_top_eV": {"+2": -0.28, "+1": -0.02, "0": 1.86}}, "rev-vdW-DF2": {"program": "VASP, shifted towards our DFT code", "charge": 0, "energy_eV": 1.94}, "agreement": {"on_the_sign": "they agree", "spread_eV": 0.75, "spread_as_percent_of_the_mean_size": 44}}, "explaining_quantities": {"about": "These are for the first supercell, and the charges that came out stable, except those whose energy is only an estimate. Each functional relaxes from the last one's structure, and stops once it's predicted to gain under 8 meV more (16 in r²SCAN, after its first step), so distances may be a few hundredths of an Å off its own minimum, or still the last one's. One k-point can split bonds that should be equal, by as much as 6% for a soft centre in a narrow gap, and so a splitting of that size doesn't show a real distortion. A guest's move off its site may be false too. Orbitals are Kohn–Sham ones at the supercell's one k-point, which misses the band edges, and count from that functional's own valence-band top with no correction for the cell's charge, so they aren't transition levels. The nearest atoms needn't all be bonded.", "host_band_edges_on_r²SCAN's_structure_with_the_mean_potentials_aligned": {"r²SCAN": {"valence_band_top_eV": 0.0, "conduction_band_bottom_eV": 1.86}, "HSE06": {"valence_band_top_eV": -0.34, "conduction_band_bottom_eV": 2.08}}, "host_static_permittivity_in_r²SCAN_principal_values": [9.5, 9.5, 9.5], "r²SCAN": {"moments_and_shares": "within VASP's atomic spheres", "by_charge": {"+2": {"nearest_atoms_Å": {"Se": [2.42, 2.44, 2.45, 2.46], "Zn": [2.93, 2.93, 2.96, 2.96, 2.98, 3.03]}, "largest_move_of_a_host_atom_Å": 0.2, "the_cell's_moment_μB": 2, "moment_on_the_guest_μB": 1.3, "highest_filled_orbital": {"eV": -0.12, "percent_on_the_guest": 1}, "lowest_empty_orbital": {"eV": 0.42, "percent_on_the_guest": 75}}, "+1": {"nearest_atoms_Å": {"Se": [2.34, 2.36, 2.39], "Zn": [2.55, 2.56, 2.58]}, "largest_move_of_a_host_atom_Å": 0.17, "the_cell's_moment_μB": 1, "moment_on_the_guest_μB": 0.78, "highest_filled_orbital": {"eV": 0.35, "percent_on_the_guest": 90}, "lowest_empty_orbital": {"eV": 1.15, "percent_on_the_guest": 78}}, "0": {"no_atom_moved_in_this_functional": true, "nearest_atoms_Å": {"Se": [2.37, 2.37, 2.37], "Zn": [2.45, 2.46, 2.46]}, "largest_move_of_a_host_atom_Å": 0.07, "the_cell's_moment_μB": 0, "highest_filled_orbital": {"eV": 1.18, "percent_on_the_guest": 79}, "lowest_empty_orbital": {"eV": 2.9, "percent_on_the_guest": 4}}}}, "HSE06": {"moments_and_shares": "Hirshfeld's and Voronoi's, in our DFT code", "by_charge": {"+2": {"nearest_atoms_Å": {"Se": [2.42, 2.43, 2.44, 2.45], "Zn": [2.92, 2.95, 2.97, 3.0, 3.0, 3.02]}, "largest_move_of_a_host_atom_Å": 0.19, "the_cell's_moment_μB": 2, "moment_on_the_guest_μB": 1.51, "highest_filled_orbital": {"eV": -0.18, "percent_on_the_guest": 1}, "lowest_empty_orbital": {"eV": 1.41, "percent_on_the_guest": 65}}, "+1": {"nearest_atoms_Å": {"Se": [2.36, 2.38, 2.41], "Zn": [2.61, 2.62, 2.62]}, "largest_move_of_a_host_atom_Å": 0.16, "the_cell's_moment_μB": 1, "moment_on_the_guest_μB": 0.89, "highest_filled_orbital": {"eV": -0.14, "percent_on_the_guest": 1}, "lowest_empty_orbital": {"eV": 3.01, "percent_on_the_guest": 63}}, "0": {"no_atom_moved_in_this_functional": true, "nearest_atoms_Å": {"Se": [2.37, 2.37, 2.37], "Zn": [2.45, 2.46, 2.46]}, "largest_move_of_a_host_atom_Å": 0.07, "the_cell's_moment_μB": 0, "highest_filled_orbital": {"eV": 0.98, "percent_on_the_guest": 57}, "lowest_empty_orbital": {"eV": 3.53, "percent_on_the_guest": 2}}}}}, "structure": {"host": {"relaxed_in": "r²SCAN", "relaxed_by": "our DFT code", "cell": {"a": 5.667}, "sites": [["Zn", "4a", 0, 0, 0], ["Se", "4c", 0.25, 0.25, 0.25]], "starting_structure": "a measured one from the Crystallography Open Database"}, "defect_in_r²SCAN": {"supercell_vectors_Å": [[-8.5, 0.0, 8.5], [0.0, 8.5, 8.5], [-8.5, 8.5, 0.0]], "the_16_nearest_atoms_from_the_guest_by_charge_Å": {"+2": [["Se", -1.42, 1.4, 1.37], ["Se", 1.39, 1.38, -1.45], ["Se", 1.43, -1.42, 1.39], ["Se", -1.42, -1.39, -1.45], ["Zn", -0.03, 0.02, 2.93], ["Zn", -0.01, -2.93, -0.04], ["Zn", -0.01, 2.95, -0.05], ["Zn", 2.96, 0.01, -0.07], ["Zn", -2.98, 0.02, -0.03], ["Zn", 0.0, 0.01, -3.03], ["Se", 1.43, 1.43, 4.23], ["Se", -1.44, -1.44, 4.22], ["Se", 1.43, 4.25, 1.38], ["Se", 4.25, 1.43, 1.39], ["Se", -1.43, -4.26, 1.39], ["Se", -4.27, -1.44, 1.39]], "+1": [["Se", 0.91, -0.91, 1.95], ["Se", -1.96, -0.91, -0.93], ["Se", 0.94, 1.99, -0.96], ["Zn", -0.51, -2.46, 0.48], ["Zn", 2.47, 0.55, 0.43], ["Zn", -0.46, 0.54, -2.48], ["Se", -1.91, 1.94, 1.9], ["Zn", -0.53, 0.55, 3.36], ["Zn", -3.37, 0.55, 0.51], ["Zn", -0.51, 3.39, 0.49], ["Se", 0.94, -3.77, -0.95], ["Se", 3.78, -0.93, -0.96], ["Se", 0.94, -0.93, -3.8], ["Zn", 2.34, -2.33, -2.36], ["Se", 3.77, 1.93, 1.9], ["Se", -1.93, -3.77, 1.91]], "0": [["Se", 0.86, 2.03, -0.86], ["Se", 0.86, -0.86, 2.03], ["Se", -2.04, -0.85, -0.87], ["Zn", -0.55, -2.33, 0.55], ["Zn", 2.33, 0.55, 0.54], ["Zn", -0.54, 0.55, -2.34], ["Se", -1.98, 1.97, 1.98], ["Zn", -0.57, 0.57, 3.4], ["Zn", -3.4, 0.57, 0.57], ["Zn", -0.57, 3.41, 0.57], ["Zn", 2.26, -2.26, -2.26], ["Se", 0.87, -3.72, -0.87], ["Se", 3.72, -0.87, -0.87], ["Se", 0.87, -0.88, -3.72], ["Se", -1.97, -3.7, 1.97], ["Se", 3.7, 1.97, 1.97]]}}}, "notes": {"on all the methods": ["Charges from +4 to 0 were calculated, in a supercell of 54 atoms whose images lie 12.0 Å apart. There, at one mean-value k-point, away from Γ, VASP relaxed 72 defect structures with PBEsol, and then, with r²SCAN, the best at each charge that the defect held. A relaxation stops, often at its first step in the second functional, once it is predicted to gain under 4 meV more in the first or 8 meV in the second (16 after its first step), and that gain is counted. One that runs out of steps may have up to 50 meV left. The size correction (after Kumagai and Oba) uses a static permittivity of 9.5. Of the structures in PBEsol, 36 began from random places, at charges of +2, +1 and 0. Where PBEsol left other forms near the best there, the lowest few were relaxed in r²SCAN too. Last, four in PBEsol began from the best structure of a nearby charge. That stage, with its finds carried to nearby charges, lowered the first supercell's own state by 0.14 eV at +2. Since the first supercell's size can decide between close structures, three more of them, at charges of +2, +1 and 0, were relaxed in r²SCAN in a larger one too. No clearly lower state came of that.", "Only its likeliest places and some random ones were calculated, so a lower one may have been missed.", "A guest that takes a host atom's site, and leaves that atom between the others, can count as this defect too, but the search often misses such forms. The values aren't compared with those of the two as separate defects, which may cost less.", "Every value leaves out spin–orbit coupling, which in r²SCAN narrows the host's gap by 0.12 eV (7%).", "The host was relaxed with its symmetry kept. On a coarser k-mesh that both codes took, VASP's gap with the supercell's PAW files differs from our DFT code's in HSE06 by −0.020 eV (−0.8%), and in DD-RSH-CAM by −0.033 eV (−1.1%).", "DD-RSH-CAM's share of exact exchange comes from the electronic permittivity in r²SCAN, and wasn't made self-consistent. Fitted to the screening in the random-phase approximation on r²SCAN's bands, its inverse range is 1.23 Å⁻¹.", "The search can still miss a lower structure. In 91 settled defects of a random sample, twelve further random starting structures at each charge that they held lowered the least energy at some Fermi level by over 0.1 eV in 11, in r²SCAN's first supercell. The median of those falls was 0.4 eV (17% of the gap), and the largest 1.9 eV. Counting unstable charges too, 27 of 424 states fell by over 0.1 eV. This record's values include no such further random structures.", "At a charge of +2, the stage with random starts replaced the search's earlier state, for a gain of under 0.5 eV. That earlier state may not have gone on to any larger supercell or hybrid, where it could be the lower. ", "To scale any error here, 0.1 eV is 4.1% of this crystal's gap in HSE06. The tests and other runs of ours that the methods' notes cite mostly used earlier builds of the programs."], "on r²SCAN": ["Aligned by the mean electrostatic potential, HSE06's valence-band top lies 0.34 eV below r²SCAN's, and its conduction-band bottom 0.22 eV above r²SCAN's, whose gap is 1.86 eV with the supercell's settings. Unless it is said below, a deep level stays put while those edges move, so its depth changes by that edge's shift.", "With r²SCAN, VASP also relaxed the states that are stable or nearly so in a larger supercell, of 128 atoms whose images lie 16.0 Å apart, and corrected them likewise. That changed their energies by +0.01 eV at +2, +0.03 eV at +1 and +0.03 eV at 0. The results include those changes, while the structures and the relaxation that follows a capture are the first cell's. Any other charge takes the change of the nearest one that was repeated. Counting from the valence-band top, the first cell alone gave (+2/+1) at 0.37 eV; (+1/0) at 1.36 eV.", "At a charge of +2, with two unpaired electrons and 73% of the atoms' spin on one Ni, it has 4 Se at 2.42 to 2.46 Å and 3 Zn at 2.93 to 2.96 Å. At a charge of +1, with one unpaired electron and 83% of the atoms' spin on one Ni, it has 3 Se at 2.34 to 2.39 Å and 3 Zn at 2.56 Å. At a charge of 0, it has 3 Se at 2.37 Å and 3 Zn at 2.46 Å.", "At a charge of 0 the defect can capture a hole from the valence-band top, which frees 1.36 eV. The atoms then move, by 2.1 amu^½ Å in mass-weighted distance, and give 0.30 eV to phonons, so the emission peaks at 1.06 eV. Of that relaxation, 0.12 eV is the correction for the cell's size, mostly for the ions' polarisation beyond it. The motion and its forces are only those within the cell. By the forces that set off that motion, the phonons' mean energy is 23 meV, and so the Huang–Rhys factor is 13. That makes the band 0.20 eV wide at half its height in the cold, and 0.30 eV at 300 K. The two states' parabolas cross 0.95 eV up, which is the classical barrier to capture without light. Any error in HSE06's gap passes into these energies. Stiff modes rule the phonons' mean energy, so the Huang–Rhys factor is a lower bound. This isn't the light of a transition within Ni's own d or f shells, which wasn't calculated. In our tests of an earlier version of this method in GaN, emission peaks were 0.15 to 0.9 eV too low, or 4 to 26% of its gap.", "Where Ni has a partly filled d or f shell, its levels are less sure, since r²SCAN misplaces such a shell. At a charge of +3 a state with one unpaired electron lay lowest in PBEsol, but had some of its charge in a band. So the one that was kept, with three unpaired electrons, may be an excited state, and that charge more stable than it seems. No run was made at a negative charge, since the search stops where PBEsol shows no level of the defect's own for more electrons, so such a state isn't ruled out.", "At a charge of +3, where it isn't stable, the last carriers may be the band's own, which only so small a cell holds near the defect. The size correction reaches 1.7 eV in the first supercell, so the energy at a charge of +3 is less sure. HSE06 often makes so wide a gap too narrow, by a few tenths of an eV or, in the widest, by over 2 eV, so levels may lie further from one edge or both than is given, and one just inside the true gap may be missed. The edges' error also passes into the formation energies of charged states, and of those with a shallow or localised carrier.", "The chemical potentials rest on energies at 0 K in r²SCAN, by our DFT code, of the elements, the host and any competing phases, each relaxed within its symmetry and searched for lower magnetic states in small cells. Those phases were picked from lists of known and predicted crystals by earlier calculations and learned potentials' estimates, so one may have been missed. Unmeasured cells that seem to be only the host with a little of the guest weren't counted.", "Only the nearest neighbours are listed, so longer bonds may be left out."], "on HSE06": ["Our DFT code then relaxed the perfect cell and six of the defect's structures in HSE06, on the same lattice. The perfect cell's atoms hardly moved. The valence-band top is the perfect cell's highest level, moved by HSE06's step from its k-point to the true top, and the gap of 2.4 eV is HSE06's by our DFT code.", "At each structure's end our DFT code searched for a lower electronic state, with the net spin free. The atoms were held in that search, so it can miss a state that is lower only once they have moved. For the states that count it found none more than 0.03 eV lower.", "At a charge of 0 the defect was also relaxed from the structure and spin that it has in DD-RSH-CAM, which gave no clearly lower state that it holds tightly.", "With r²SCAN, VASP also relaxed the states that are stable or nearly so in a larger supercell, of 128 atoms whose images lie 16.0 Å apart, and corrected them likewise. That changed their energies by +0.01 eV at +2, +0.03 eV at +1 and +0.03 eV at 0. HSE06 wasn't run in that cell, and its energies at those charges are given the same changes. Any other charge takes the change of the nearest one that was repeated.", "As the Fermi level rises through the gap, the defect's charge goes from +2 to +1, then 0. (+2/+1) lies 0.26 eV above the valence-band top and 2.16 eV below the conduction-band bottom. (+1/0) lies 1.88 eV above the valence-band top and 0.54 eV below the conduction-band bottom. No negative state was found to be stable in the gap.", "Counting from the valence-band top, the study from r²SCAN's energies, in the same gap, has (+2/+1) at 0.39 eV; (+1/0) at 1.36 eV.", "At a charge of +2, with two unpaired electrons and 75% of the atoms' spin on one Ni, it has 4 Se at 2.43 Å and 2 Zn at 2.92 to 2.95 Å. At a charge of +1, with one unpaired electron and 88% of the atoms' spin on one Ni, it has 3 Se at 2.36 to 2.41 Å and 3 Zn at 2.62 Å. At a charge of 0, it has 3 Se at 2.37 Å and 3 Zn at 2.46 Å.", "In HSE06 some of the charge is in a band at a charge of +3, so that state is left out.", "The defect's own relaxation in HSE06 gained 0.01 eV at +2, 0.03 eV at +1 and 0.00 eV at 0.", "At a charge of 0 the defect can capture a hole from the valence-band top, which frees 1.88 eV. The atoms then move, by 2.7 amu^½ Å in mass-weighted distance, and give 0.37 eV to phonons, so the emission peaks at 1.51 eV. Of that relaxation, 0.12 eV is the correction for the cell's size, mostly for the ions' polarisation beyond it. The motion and its forces are only those within the cell. By the forces that set off that motion, the phonons' mean energy is 23 meV, and so the Huang–Rhys factor is 16. That makes the band 0.22 eV wide at half its height in the cold, and 0.34 eV at 300 K. The two states' parabolas cross 1.6 eV up, which is the classical barrier to capture without light. Any error in HSE06's gap passes into these energies. Stiff modes rule the phonons' mean energy, so the Huang–Rhys factor is a lower bound. This isn't the light of a transition within Ni's own d or f shells, which wasn't calculated. This hybrid's light, as it's calculated here, wasn't checked against measurement.", "Where Ni has a partly filled d or f shell, its levels are less sure, since its starting structures and spins come from semilocal functionals, and a hybrid too can misplace such a shell. No run was made at a negative charge, since the search stops where PBEsol shows no level of the defect's own for more electrons, so such a state isn't ruled out. That near the valence-band top, and at so high a charge, (+2/+1) may not lie in the gap at all, given the error of the correction for the cell's size.", "HSE06 often makes so wide a gap too narrow, by a few tenths of an eV or, in the widest, by over 2 eV, so levels may lie further from one edge or both than is given, and one just inside the true gap may be missed.", "Only the nearest neighbours are listed, so longer bonds may be left out."], "on DD-RSH-CAM": ["Our DFT code then relaxed the perfect cell and five of the defect's structures in DD-RSH-CAM, on the same lattice. The perfect cell's atoms hardly moved. The valence-band top is the perfect cell's highest level, moved by DD-RSH-CAM's step from its k-point to the true top, and the gap of 3.1 eV is DD-RSH-CAM's by our DFT code. DD-RSH-CAM's share of exact exchange falls from 100% at short range to 16% at long range, which is the inverse of the crystal's electronic permittivity, and is half way between at 0.4 Å.", "At each structure's end our DFT code searched for a lower electronic state, with the net spin free. The atoms were held in that search, so it can miss a state that is lower only once they have moved. At a charge of 0 the state that counts is that search's, with opposed moments and no net spin, and lies 0.29 eV below the state with no net spin from which the search began, which is part of its gain on relaxing.", "With r²SCAN, VASP also relaxed the states that are stable or nearly so in a larger supercell, of 128 atoms whose images lie 16.0 Å apart, and corrected them likewise. That changed their energies by +0.01 eV at +2, +0.03 eV at +1 and +0.03 eV at 0. DD-RSH-CAM wasn't run in that cell, and its energies at those charges are given the same changes. Any other charge takes the change of the nearest one that was repeated.", "Its levels in DD-RSH-CAM aren't settled, since not every run finished soundly.", "Counting from the valence-band top, the study from r²SCAN's energies, in HSE06's gap of 2.4 eV, has (+2/+1) at 0.39 eV; (+1/0) at 1.36 eV. That puts (+2/+1) 2.04 eV and (+1/0) 1.06 eV below HSE06's conduction-band bottom.", "These further numbers aren't settled. By DD-RSH-CAM's own states, at +3, +2 and 0, (+2/0) lies 0.59 eV below the conduction-band bottom."]}, "run_times": ["HSE06 single point, with a search for lower states, in our DFT code (54 atoms): 14 s on one H200.", "HSE06 relaxation, with a search for lower states, in our DFT code (54 atoms): 19 s on one H200.", "HSE06 band edges of the host in our DFT code (2 atoms): 6 s on 16 vCPUs (AMD EPYC).", "HSE06 relaxation, with a search for lower states, in our DFT code, 6 runs (55 atoms): 1,165 to 7,015 s each on 8 vCPUs (AMD EPYC, Intel Xeon).", "DD-RSH-CAM single point, with a search for lower states, in our DFT code (54 atoms): 23 s on one H100.", "DD-RSH-CAM relaxation, with a search for lower states, in our DFT code (54 atoms): 20 s on one H100.", "DD-RSH-CAM band edges of the host in our DFT code (2 atoms): 9 s on 16 vCPUs (AMD EPYC).", "DD-RSH-CAM relaxation, with a search for lower states, in our DFT code, 4 runs (55 atoms): 5,225 to 24,688 s each on 8 vCPUs (AMD EPYC, Intel Xeon).", "DD-RSH-CAM relaxation, with a search for lower states, in our DFT code, which ended unfinished: 21,607 s on 8 vCPUs (Intel Xeon).", "HSE06 single point, with a search for lower states, in our DFT code (55 atoms): 1,784 s on 8 vCPUs (Intel Xeon).", "HSE06 single point of a reference in our DFT code (1 atoms): 94 s on 8 vCPUs (AMD EPYC).", "r²SCAN single point, with a search for lower states, in our DFT code, 4 runs (54 to 55 atoms): 41 to 401 s each on 8 vCPUs (AMD EPYC, Intel Xeon).", "r²SCAN single point of a reference in our DFT code (1 atoms): 4 s on 8 vCPUs (AMD EPYC).", "G₀W₀ of the host in our DFT code (2 atoms): 10 s on 16 vCPUs (AMD EPYC).", "G₀W₀ of a doped supercell in our DFT code (55 atoms): 67 s on 16 vCPUs (AMD EPYC)."]}